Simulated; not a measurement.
{"formula": "LaCuOSe", "space_group": "P4/nmm", "property": "point defect", "of": {"defect": "N on O's site"}, "method": {"name": "r²SCAN supercell at one k-point, searched from several starting structures in PBEsol, relaxed in VASP, given its energies by single points in our DFT code, corrected for its size, and set against HSE06's band edges", "program": "VASP 6.6.1 for the supercells' structures, with our DFT code for their energies, our DFT code for the band edges and the permittivity, and pydefect 0.10.1 for the correction", "known_error": "Twenty-four acceptors' levels were 0.26 eV from measured ones on average, and mostly too deep; formation energies were 0.5 eV off for Schottky and Frenkel pairs, nearly all in halides, and a like calculation of neutral oxygen vacancies was 0.8 eV off. All those tests but the oxygen vacancies' had VASP's energies for the supercells, and not our DFT code's. The cells weren't relaxed again in our DFT code, which would usually change the energies only slightly."}, "notes": ["Charges from +1 to −1 were calculated, in a supercell of 64 atoms whose images lie 11.5 Å apart. There, at one mean-value k-point, away from Γ, VASP relaxed nine defect structures with PBEsol, and then, with r²SCAN, the best at each charge that the defect held. A relaxation stops, often at its first step in the second functional, once it is predicted to gain under 4 meV more in the first or 8 meV in the second, and that gain is counted. One that runs out of steps may have up to 50 meV left. The size correction (after Kumagai and Oba) uses a static permittivity of 17 to 21 by axis.", "N₂ and O₂ are taken as no richer than at 1000 K and 1 bar, and all else is at 0 K.", "The remaining notes are on the crystal's structure and ground state.", "r²SCAN puts Cu's and Ag's filled d levels too high, so such a compound's gap is typically 0.6 to 1.1 eV too narrow, and can close."], "caution": "Some of these results are doubtful; see the notes after them.", "values": {"host_band_gap_eV": 2.71, "stable_charges": [0, -1], "transition_levels": [{"charges": "0/-1", "above_valence_band_eV": 0.04, "below_conduction_band_eV": 2.68, "kind": "shallow acceptor"}], "formation_energy_with_fermi_level_at_valence_band_top_eV": {"0": 3.1, "-1": 3.13}, "formation_energy_with_fermi_level_in_mid_gap_eV": 1.78, "growth_for_these_energies": {"favours_the_defect": "most", "chemical_potentials_from_elements_at_0_K_eV": {"N": -1.03, "O": -3.29}, "in_equilibrium_with": ["elemental Cu", "N₂ gas at 1000 K and 1 bar", "solid La₃CuO₂Se₃ (structure by analogy)"]}}, "structure": {"origin_choice": 2, "cell": {"a": 4.057, "c": 8.815}, "sites": [["La", "2c", 0.25, 0.25, 0.3596], ["Cu", "2a", 0.75, 0.25, 0], ["O", "2b", 0.75, 0.25, 0.5], ["Se", "2c", 0.25, 0.25, 0.8331]], "relaxed_in": "r²SCAN", "starting_structure": "a measured one from the Crystallography Open Database"}, "ground_state": {"method": "r²SCAN", "program": "our DFT code", "energy_above_hull_meV_per_atom": 0, "magnetic_order": "none"}, "notes_on_the_results": {"notes": ["Aligned by the mean electrostatic potential, HSE06's valence-band top lies 0.59 eV below r²SCAN's, and its conduction-band bottom 0.26 eV above r²SCAN's, whose gap is 1.86 eV with the supercell's settings. Unless it is said below, a deep level stays put while those edges move, so its depth changes by that edge's shift.", "The formation energies and levels are from single points in our DFT code with r²SCAN, at the same k-point, on the structures that VASP relaxed: the perfect cell's and the defect's at charges of +1 and −1. The elements' energies are our DFT code's too, as the chemical potentials are. The structures, the spins, the orbitals that decide which states count and the band masses are VASP's. So are r²SCAN's own gap and band edges above.", "The level (0/−1) is shallow: no deeper state of its hole was found by a search that began in PBEsol, and a hydrogen-like model with a calculated band mass of 1 free-electron masses binds it by roughly 0.036 eV.", "At a charge of −1, it has 4 La at 2.32 Å and 4 O at 2.91 Å, where O had 4 La at 2.38 Å and 4 O at 2.87 Å.", "Much of the conduction-band bottom lies on La, whose 4f levels r²SCAN misplaces, so the defect's levels are less sure than usual.", "With the Fermi level at the valence-band top, the formation energy is 4.27 eV at a charge of +1. By these runs that charge is never stable, and in a larger cell the defect may not keep it.", "Only the nearest neighbours are listed, so longer bonds may be left out. HSE06 often makes so wide a gap too narrow, by a few tenths of an eV or, in the widest, by over 2 eV, so levels may lie further from one edge or both than is given, and one just inside the true gap may be missed. The edges' error also passes into the formation energies of charged states, and of those with a shallow or localised carrier."]}, "run_times": {"this_property": ["Our DFT code, r²SCAN single point, 4 runs: from 8 s (8 atoms, 64 k-points) to 33 s (64 atoms, 1 k-point, charged cell) on 4 vCPUs, summing to 1.7 min.", "Our DFT code, HSE06 single point with band energies (8 atoms, 64 k-points, bands at 2 k-points): 39 s on 16 vCPUs (AMD EPYC).", "Our DFT code, r²SCAN single point with band energies (8 atoms, 128 k-points, bands at 4 k-points): 8 s on 4 vCPUs (AMD EPYC).", "Our DFT code, r²SCAN DFPT Γ-point phonons, permittivity and Born charges with their ground state (8 atoms, 100 k-points, further k-points of its own for the field's response): 32 s on 16 vCPUs (AMD EPYC).", "pydefect, finite-size charge corrections, 8 runs: 2 to 3 s each on 4 vCPUs (AMD EPYC), summing to 20 s.", "Its runs, timed or not, include those on the perfect crystal, and any on an element, but not those behind its hull of competing phases."]}}